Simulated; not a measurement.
{"formula": "CrMnAs2", "space_group": "Pmma", "property": "electric field gradients and quadrupole couplings", "method": {"name": "r²SCAN", "program": "dft", "known_error": "In our tests on 74 crystals, none a known magnet or with a U, 83 quadrupole couplings lay typically 10% from the measured ones, but small ones can be far off, and in four salts with nearly degenerate d orbitals Fe's Mössbauer splittings were mostly 1.6 to 3 times too large."}, "notes": ["The gradients are for atoms at rest. Vzz is the tensor's principal value of largest size. A coupling is the size of eQVzz/h, for the isotope's tabulated quadrupole moment Q (Stone, IAEA, INDC(NDS)-0833, 2021). A site's number counts its element's sites in the structure's order.", "The gradients are those of the magnetic state, whose order, uneven filling of the orbitals or slight distortion can give a site a gradient or an asymmetry that the structure's symmetry forbids. Where it makes a site's atoms differ, the largest is given. An NQR line leaves out the hyperfine field of that order, which would split it.", "The remaining notes are on the crystal's structure and ground state.", "r²SCAN puts the magnetic metals Cr, Fe and Co too low in energy beside many of their compounds, so one that has been made can seem unstable, most of all where that element is among its competing phases.", "r²SCAN can give a metal moments that are too large, or that the real one lacks, and can choose the wrong order."], "caution": "Some of these results are doubtful; see the notes after them.", "values": {"sites": {"Cr": {"Vzz_1e21_V_per_m2": -1.91, "asymmetry": 0.11, "isotope": "53Cr", "quadrupole_coupling_size_MHz": 6.91, "highest_NQR_line_MHz": 3.46}, "Mn": {"Vzz_1e21_V_per_m2": -1.85, "asymmetry": 0.06, "isotope": "55Mn", "quadrupole_coupling_size_MHz": 14.8, "highest_NQR_line_MHz": 4.43}, "As1": {"Vzz_1e21_V_per_m2": 4.99, "asymmetry": 0.78, "Vzz_axis": "along b", "isotope": "75As", "quadrupole_coupling_size_MHz": 37.5, "highest_NQR_line_MHz": 20.6}, "As2": {"Vzz_1e21_V_per_m2": 3.52, "asymmetry": 0.97, "isotope": "75As", "quadrupole_coupling_size_MHz": 26.5, "highest_NQR_line_MHz": 15.2}}}, "structure": {"cell": {"a": 5.902, "b": 3.69, "c": 6.371}, "sites": [["Cr", "2a", 0, 0, 0], ["Mn", "2d", 0, 0.5, 0.5], ["As", "2e", 0.25, 0, 0.331], ["As", "2f", 0.25, 0.5, 0.835]], "relaxed_in": "r²SCAN", "starting_structure": "a calculated one from the Open Quantum Materials Database"}, "ground_state": {"method": "r²SCAN", "program": "dft", "energy_above_hull_meV_per_atom": 18, "magnetic_order": "ferromagnetic"}, "notes_on_the_results": {"notes": ["By Löwdin's projections, As1's p orbital along the axis of Vzz holds 1.30 electrons, and the two across it 1.35 each on average; As2's p orbital along the axis of Vzz holds 1.29 electrons, and the two across it 1.33 each on average. These counts move charge from anions to cations, so they compare only between sites with like neighbours, and to about 0.03 electron. In our tests an imbalance of under 0.2 electron followed the gradient poorly.", "At Cr and Mn, a coarser mesh of k-points may change the gradient by up to a quarter, or by 0.04 × 10²¹ V/m² where it is small.", "Where the asymmetry is near 1, Vzz's sign and axis say little.", "The remaining notes are on the crystal's structure and ground state.", "The crystal's relaxation began in space group Pmc2_1 with 8 atoms in the primitive cell, and ended within 0.03 Å of the higher symmetry of space group Pmma.", "The crystal lies 18 meV per atom above another structure of this formula, one from OQMD in space group Pnnm."]}, "run_times": {"this_property": ["r²SCAN single point with electric field gradients, 2 runs (8 atoms, spin-polarised): 61 s (1,344 k-points) and 1.8 min (2,904 k-points) on 16 vCPUs (AMD EPYC).", "r²SCAN single point (8 atoms, 648 k-points, spin-polarised): 43 s on 16 vCPUs (AMD EPYC).", "Together these used 57 vCPU-minutes."]}}